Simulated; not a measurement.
{"material": "amorphous SiO₂/largely crystalline HfO₂ with an oxide layer of 75% B and 25% P", "family": "dipole layers between amorphous silica and largely crystalline hafnia", "design": {"dopant": "P", "codopant": "B", "share": 75}, "added_cations_1e14_per_cm2": {"B": 5.44, "P": 1.81}, "method": "Learned potentials made this structure. NEP89 quenched the two films, and PET-MAD relaxed them, and then, with every mass set to 25 u, melted the middle of the stack at 5000 K, held it at 3200 K for 4.5 ps, cooled it to 1400 K in 9 ps and then to 100 K, and relaxed it. r²SCAN at 500 eV (PAW, Γ point, dipole correction) then relaxed it for up to 12 steps, towards 0.12 eV/Å. Atoms tagged 0 stayed where the potentials put them, and those tagged 2 moved as one body. The undoped stacks' and crystalline oxides' values were calculated beforehand in the DFT code, with the same PAW files. A threshold shift is the vacuum step of a blank, which is the same stack with a layer of HfO₂, less this stack's. In trials with P alone, no chain of bonds joined the silica to the hafnia in 3 of 16 cells. The shift of such a cell is that of two separate faces with the oxide between them, and not of a bonded gate stack.", "check_against_measurements": "This method missed its check: for six elements, differences between mean shifts were 0.32 V off, where 0.25 was allowed and predicting no change gives 0.44. That supports a large change's direction, and not its size. The other quantities are unchecked. No measured shift was compared for B. No measured shift was compared for P.", "limits": "There is no silicon channel, gate metal or fixed charge, and the layer was put at the interface by hand. The potentials have no explicit long-range electrostatics. PET-MAD's energies favour large dipoles more than r²SCAN's do, so it probably exaggerates differences between layers. The slab's free faces can set its gap. The melt's height is fixed by an assumed volume for each oxide, which the added thickness mostly repeats.", "note": "This is one small glass. Its step scatters from glass to glass by 0.6 to 1.2 V, depending on the layer, so only the mean of many is a prediction. A state's shares are as the DFT code divides it among the atoms, and another division would give other shares.", "zero_of_the_shifts": "The blank only adds HfO₂ to HfO₂, which should shift nothing, yet its vacuum step lies 0.26 ± 0.05 V from that of the stack with no layer, for an unknown cause. So the zero of these shifts is unsure by about that much, and those from the blank were mostly more negative than the measured ones.", "threshold_shift_of_all_cells_V": {"mean": -0.31, "standard_error": 0.099, "cells": 124, "mean_from_the_stack_with_no_layer": -0.061}, "r2SCAN": {"vacuum_step_hafnia_less_silica_eV": -2.732, "slab_gap_eV": 3.477, "highest_filled_state_shares": {"O": 0.93, "Si": 0.0, "Hf": 0.02, "B": 0.0, "P": 0.05}, "lowest_empty_state_shares": {"O": 0.39, "Si": 0.0, "Hf": 0.61, "B": 0.0, "P": 0.0}, "threshold_shift_V": 1.056, "largest_force_left_eV_per_angstrom": 0.113, "dopants": {"B": {"effective_coordination_number": 3.12, "oxygen_bond_angstrom": 1.388, "share_of_its_oxygens_on_Si": 0.14, "share_of_its_oxygens_on_Hf": 0.5}, "P": {"effective_coordination_number": 3.84, "oxygen_bond_angstrom": 1.537, "share_of_its_oxygens_on_Si": 0.0, "share_of_its_oxygens_on_Hf": 0.75}}, "Si_O_Si_bridges": 47, "oxygens_on_one_Si": 2, "O_O_bonds": 0}, "structure_from_the_learned_potentials": {"cell_angstrom": [10.5, 10.5, 29.0], "elements": "O O O O Si O O Si Si Si O O Si O O O O Si Si O O O O O Si Si O Si O O O O O Si Si Si O Si Si Si Si O O O O O O Si O O O O O O O O O O Si Si Si O O Si O O Si O O O Si O O O Hf O O Hf O O O Hf O O Hf O Hf Hf O O O O Hf Hf Hf O O O Hf Hf O O O O O O O Hf Hf Hf Hf O O Hf Hf O O O O Hf O O Hf Hf O Hf O Hf O O O Hf O O O O O O Hf O O O O O B O B P B O O O O O P O B O O O O O B O O B", "tags": "0100101111100111011011101001101010000000011100100110101000010000011011102121121212222122211211122112222222111111122211111211211212121212222212111111111111111111111111", "positions_angstrom": [[6.782, 2.084, 7.401], [8.796, 8.491, 10.484], [2.41, 1.189, 8.198], [6.141, 0.869, 5.161], [0.721, 6.541, 12.2], [6.708, 7.78, 6.429], [5.342, 7.727, 11.903], [10.482, 0.936, 11.383], [0.16, 5.346, 9.676], [6.122, 8.933, 12.704], [2.669, 3.586, 12.07], [4.824, 8.987, 5.282], [7.979, 6.825, 6.847], [5.011, 2.329, 11.874], [4.523, 6.253, 9.709], [9.186, 5.807, 10.163], [10.348, 5.186, 8.083], [2.51, 0.329, 9.596], [8.339, 7.117, 9.748], [9.706, 1.882, 7.803], [1.422, 0.753, 10.69], [7.722, 8.785, 12.844], [0.665, 3.918, 10.265], [5.014, 4.557, 7.598], [5.238, 0.964, 11.032], [10.426, 5.354, 6.467], [1.465, 5.712, 6.015], [1.047, 3.661, 11.843], [2.217, 9.3, 9.168], [2.702, 5.34, 8.293], [1.055, 6.448, 10.577], [10.083, 3.88, 5.911], [0.209, 2.307, 12.252], [9.359, 0.531, 8.638], [7.016, 2.098, 5.788], [4.957, 0.007, 5.889], [5.346, 5.989, 5.339], [6.513, 0.741, 8.258], [1.21, 9.049, 7.921], [5.143, 7.518, 5.949], [9.977, 2.309, 6.257], [6.904, 6.611, 10.268], [9.993, 10.127, 12.228], [1.378, 9.645, 16.77], [9.336, 6.486, 5.972], [7.905, 10.429, 8.276], [3.889, 0.404, 10.372], [2.366, 6.455, 7.166], [0.948, 1.643, 5.922], [5.851, 10.355, 12.005], [6.203, 1.198, 9.762], [7.331, 5.355, 7.037], [9.904, 7.418, 12.539], [8.602, 1.874, 5.448], [4.055, 3.636, 9.882], [1.222, 7.476, 7.711], [6.362, 3.542, 5.388], [3.753, 7.246, 6.812], [2.174, 0.802, 6.602], [5.481, 6.392, 11.004], [5.979, 4.816, 6.318], [10.334, 9.829, 8.196], [5.356, 10.391, 7.487], [4.13, 4.898, 8.914], [1.809, 9.721, 6.574], [1.889, 7.289, 13.052], [4.199, 3.68, 11.516], [3.577, 0.885, 5.781], [9.403, 1.024, 10.175], [8.82, 2.914, 15.754], [9.131, 8.748, 12.06], [8.545, 7.534, 8.167], [7.636, 5.621, 22.012], [9.31, 6.896, 20.142], [2.384, 6.74, 22.309], [4.164, 7.378, 18.431], [3.159, 5.868, 16.459], [9.386, 1.488, 22.31], [3.97, 10.387, 18.508], [7.634, 8.147, 21.82], [9.111, 4.06, 19.193], [4.134, 4.156, 23.409], [4.126, 2.9, 21.826], [5.885, 8.112, 23.772], [2.384, 1.491, 22.31], [7.458, 5.849, 17.795], [5.886, 6.738, 22.304], [4.134, 9.405, 23.407], [2.387, 5.306, 23.839], [4.895, 2.381, 17.872], [4.757, 3.044, 15.358], [0.632, 8.146, 21.823], [7.668, 8.408, 19.726], [2.091, 0.526, 17.957], [4.306, 3.004, 19.7], [5.888, 5.304, 23.833], [0.633, 2.897, 21.828], [5.899, 9.502, 19.929], [5.912, 0.39, 18.296], [5.886, 1.489, 22.309], [9.386, 2.861, 23.781], [2.382, 8.113, 23.778], [5.885, 0.053, 23.836], [2.386, 0.055, 23.837], [4.134, 0.374, 22.017], [7.634, 2.896, 21.825], [3.78, 4.794, 19.069], [9.607, 5.819, 18.222], [7.693, 2.748, 19.695], [0.427, 2.955, 19.598], [3.89, 8.765, 19.792], [5.536, 5.848, 16.568], [0.694, 7.19, 18.139], [0.635, 9.402, 23.408], [7.636, 9.401, 23.406], [9.386, 0.051, 23.837], [9.71, 4.999, 16.458], [2.337, 7.148, 20.204], [6.156, 6.919, 20.19], [9.271, 1.243, 16.583], [9.287, 9.535, 19.868], [7.636, 0.372, 22.019], [2.411, 6.131, 18.291], [5.598, 5.794, 18.689], [9.384, 8.11, 23.775], [0.403, 8.393, 19.763], [0.994, 4.709, 18.783], [7.637, 4.155, 23.406], [6.137, 4.116, 19.683], [9.384, 5.304, 23.835], [5.865, 1.624, 20.142], [0.636, 4.153, 23.412], [2.385, 2.105, 19.794], [5.884, 2.864, 23.777], [1.936, 9.684, 19.594], [0.636, 0.37, 22.018], [0.637, 5.619, 22.019], [2.384, 2.864, 23.782], [9.387, 6.738, 22.306], [4.126, 8.149, 21.823], [9.396, 1.792, 20.291], [4.134, 5.623, 22.018], [7.721, 1.427, 18.114], [7.532, 4.933, 15.553], [1.937, 8.263, 14.02], [0.293, 1.673, 17.978], [4.366, 8.107, 14.414], [4.524, 1.974, 16.318], [4.345, 6.122, 15.859], [3.155, 8.727, 14.426], [7.392, 7.384, 15.848], [0.548, 4.979, 12.673], [5.463, 8.88, 14.167], [4.504, 6.776, 14.682], [7.878, 8.531, 16.741], [0.842, 8.888, 14.545], [8.694, 4.287, 15.869], [6.741, 8.986, 17.735], [8.853, 7.942, 17.796], [0.115, 0.513, 15.352], [5.084, 5.031, 11.86], [3.027, 1.564, 16.524], [7.037, 5.968, 16.35], [5.413, 0.697, 16.299], [8.4, 9.79, 16.09], [0.798, 9.852, 15.531]]}, "structure_after_r2SCAN": {"cell_angstrom": [10.5, 10.5, 29.0], "elements": "O O O O Si O O Si Si Si O O Si O O O O Si Si O O O O O Si Si O Si O O O O O Si Si Si O Si Si Si Si O O O O O O Si O O O O O O O O O O Si Si Si O O Si O O Si O O O Si O O O Hf O O Hf O O O Hf O O Hf O Hf Hf O O O O Hf Hf Hf O O O Hf Hf O O O O O O O Hf Hf Hf Hf O O Hf Hf O O O O Hf O O Hf Hf O Hf O Hf O O O Hf O O O O O O Hf O O O O O B O B P B O O O O O P O B O O O O O B O O B", "tags": "0100101111100111011011101001101010000000011100100110101000010000011011102121121212222122211211122112222222111111122211111211211212121212222212111111111111111111111111", "positions_angstrom": [[6.782, 2.084, 7.401], [8.844, 8.473, 10.484], [2.41, 1.189, 8.198], [6.141, 0.869, 5.161], [0.809, 6.51, 12.16], [6.708, 7.78, 6.429], [5.413, 7.662, 11.931], [10.508, 0.935, 11.375], [0.191, 5.323, 9.665], [6.19, 8.878, 12.71], [2.699, 3.574, 12.074], [4.824, 8.987, 5.282], [7.979, 6.825, 6.847], [5.012, 2.283, 11.873], [4.54, 6.237, 9.727], [9.236, 5.809, 10.182], [10.348, 5.186, 8.083], [2.524, 0.323, 9.587], [8.377, 7.104, 9.743], [9.706, 1.882, 7.803], [1.442, 0.78, 10.673], [7.797, 8.767, 12.837], [0.692, 3.893, 10.256], [5.014, 4.557, 7.598], [5.252, 0.914, 11.038], [10.426, 5.354, 6.467], [1.465, 5.712, 6.015], [1.076, 3.642, 11.833], [2.215, 9.295, 9.171], [2.702, 5.34, 8.293], [1.124, 6.411, 10.542], [10.083, 3.88, 5.911], [0.232, 2.299, 12.257], [9.359, 0.531, 8.638], [7.016, 2.098, 5.788], [4.957, 0.007, 5.889], [5.346, 5.989, 5.339], [6.513, 0.741, 8.258], [1.21, 9.049, 7.921], [5.143, 7.518, 5.949], [9.977, 2.309, 6.257], [6.941, 6.582, 10.249], [10.052, 10.125, 12.238], [1.464, 9.242, 16.91], [9.336, 6.486, 5.972], [7.905, 10.429, 8.276], [3.904, 0.371, 10.367], [2.366, 6.455, 7.166], [0.948, 1.643, 5.922], [5.852, 10.291, 12.017], [6.214, 1.176, 9.774], [7.331, 5.355, 7.037], [10.04, 7.443, 12.521], [8.602, 1.874, 5.448], [4.055, 3.625, 9.873], [1.222, 7.476, 7.711], [6.362, 3.542, 5.388], [3.753, 7.246, 6.812], [2.174, 0.802, 6.602], [5.532, 6.351, 10.997], [5.979, 4.816, 6.318], [10.334, 9.829, 8.196], [5.356, 10.391, 7.487], [4.13, 4.898, 8.914], [1.809, 9.721, 6.574], [2.052, 7.161, 12.992], [4.225, 3.644, 11.5], [3.577, 0.885, 5.781], [9.413, 1.008, 10.184], [8.976, 2.527, 15.856], [9.207, 8.741, 12.046], [8.545, 7.534, 8.167], [7.812, 5.182, 22.092], [9.495, 6.444, 20.223], [2.56, 6.301, 22.389], [4.353, 6.936, 18.526], [3.347, 5.581, 16.499], [9.562, 1.049, 22.39], [4.146, 9.929, 18.609], [7.81, 7.708, 21.9], [9.283, 3.615, 19.248], [4.31, 3.717, 23.489], [4.302, 2.46, 21.906], [6.06, 7.673, 23.852], [2.56, 1.052, 22.39], [7.633, 5.427, 17.864], [6.062, 6.299, 22.384], [4.309, 8.966, 23.487], [2.563, 4.867, 23.918], [5.062, 1.902, 17.967], [4.921, 2.574, 15.462], [0.807, 7.707, 21.902], [7.855, 7.949, 19.8], [2.258, 0.093, 18.071], [4.481, 2.566, 19.772], [6.063, 4.865, 23.912], [0.808, 2.458, 21.908], [6.082, 9.051, 20.02], [6.087, -0.058, 18.386], [6.061, 1.05, 22.388], [9.561, 2.422, 23.86], [2.558, 7.674, 23.858], [6.06, -0.386, 23.915], [2.561, -0.384, 23.916], [4.31, -0.065, 22.096], [7.81, 2.457, 21.904], [3.952, 4.333, 19.088], [9.791, 5.383, 18.288], [7.873, 2.309, 19.771], [0.6, 2.528, 19.67], [4.083, 8.317, 19.876], [5.71, 5.466, 16.627], [0.88, 6.756, 18.22], [0.81, 8.963, 23.487], [7.811, 8.962, 23.485], [9.561, -0.388, 23.917], [9.866, 4.624, 16.508], [2.516, 6.691, 20.28], [6.335, 6.459, 20.272], [9.44, 0.859, 16.665], [9.462, 9.073, 19.988], [7.811, -0.067, 22.098], [2.593, 5.696, 18.341], [5.78, 5.346, 18.758], [9.56, 7.671, 23.855], [0.59, 7.949, 19.843], [1.166, 4.275, 18.838], [7.812, 3.716, 23.485], [6.302, 3.668, 19.748], [9.559, 4.865, 23.914], [6.042, 1.184, 20.226], [0.811, 3.714, 23.491], [2.555, 1.663, 19.883], [6.059, 2.425, 23.856], [2.117, 9.244, 19.711], [0.811, -0.069, 22.097], [0.812, 5.18, 22.098], [2.559, 2.424, 23.862], [9.562, 6.298, 22.385], [4.302, 7.71, 21.902], [9.571, 1.367, 20.377], [4.309, 5.184, 22.097], [7.9, 0.993, 18.205], [7.688, 4.542, 15.604], [2.099, 8.025, 14.054], [0.465, 1.265, 18.069], [4.548, 7.936, 14.505], [4.692, 1.495, 16.408], [4.544, 5.876, 15.938], [3.298, 8.469, 14.528], [7.576, 6.988, 15.924], [0.577, 4.966, 12.651], [5.595, 8.755, 14.201], [4.773, 6.627, 14.836], [8.079, 8.114, 16.826], [0.987, 8.561, 14.641], [8.848, 3.903, 15.93], [6.948, 8.564, 17.829], [9.046, 7.503, 17.876], [0.309, 0.182, 15.461], [5.143, 4.976, 11.841], [3.202, 1.066, 16.613], [7.2, 5.576, 16.41], [5.59, 0.225, 16.396], [8.617, 9.37, 16.19], [0.944, 9.489, 15.644]]}, "run_times": ["melt and quench of 2 cells with the learned potential PET-MAD, 64 runs (166 atoms): 1,981 to 5,864 s each on 4 vCPUs (AMD EPYC, Intel Xeon).", "r²SCAN relaxation, 127 runs (166 atoms): 99 to 917 s each on 16 vCPUs (AMD EPYC, Intel Xeon).", "HSE06 single point, 4 runs (166 atoms): 399 to 1,049 s each on 16 vCPUs (AMD EPYC, Intel Xeon)."]}